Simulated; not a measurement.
{"formula": "Ta14AuS2", "space_group": "R-3", "property": "Bader charges", "method": {"name": "r²SCAN, with Bader's analysis of the density", "program": "our DFT code", "known_error": "In our tests on over 100 crystals, our DFT code's and VASP's mean charges of an element differed by 0.01 e in the median, and by about 0.3 e at most, in perchlorates, where our DFT code's match a calculation with all the electrons."}, "notes": ["Sites are numbered by element in the order of the structure's list, and are given only where an element's atoms differ by 0.05 e or more.", "A Bader charge is not an oxidation state: in a salt it's usually smaller, and in an alloy it also counts how the atoms share the space.", "Our own script averages the atoms' charges, and gives any maximum of the density on a bond between two like atoms of a non-metal or metalloid to those atoms.", "Electrons between the atoms, as in an electride, count as an atom's unless the density has a maximum there.", "The values leave out spin–orbit coupling."], "structure": {"cell": {"a": 7.437, "c": 18.39}, "sites": [["Ta", "6c", 0, 0, 0.4198], ["Ta", "18f", 0.0057, 0.2598, 0.7046], ["Ta", "18f", 0.0337, 0.7639, 0.1249], ["Au", "3a", 0, 0, 0], ["S", "6c", 0, 0, 0.2111]], "relaxed_in": "r²SCAN", "starting_structure": "a calculated one from the Materials Cloud three-dimensional crystals database, as copied in the data set Massive Atomic Diversity"}, "values": {"mean_charges_e": {"Ta": 0.37, "Au": -1.87, "S": -1.64}, "charges_of_unlike_sites_e": {"Ta1": -0.04, "Ta2": 0.45, "Ta3": 0.43}, "mean_basin_volumes_Å3": {"Ta": 17.1, "Au": 22.3, "S": 16.3}}, "ground_state": {"method": "r²SCAN", "program": "our DFT code", "energy_above_hull_meV_per_atom": 3, "magnetic_order": "none"}, "run_times": {"this_property": ["Our DFT code, r²SCAN single point with Bader charges (17 atoms, 324 k-points): 34 s on 16 vCPUs (AMD EPYC)."]}}